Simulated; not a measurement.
{"title": "The binding of Ir–C pairs in Cu", "host": {"structure": "face-centred cubic", "space_group": "Fm-3m (225)", "sites_in_the_supercell": 108, "its_shortest_side_Å": 10.7}, "method": "Plane-wave PAW DFT in VASP 6.6.1, at 0 K and with no zero-point energy, in one periodic supercell of the ideal crystal. The learned potential PET-MAD proposed starts, and r²SCAN relaxed them. PBEsol and RPBE are single points on those structures, scaled to each one's own volume, and might themselves prefer others. All three share r²SCAN's corrections for a denser k-mesh and for elastic images. Relaxations were at a fixed lattice, at 420 eV on a 2×2×2 shifted mesh. The pairs' began shaken, and any symmetry that they nearly ended with was then made exact. The guests' values are from final single points at 500 eV, on a 4×4×4 shifted mesh, with Gaussian smearing of 0.2 eV extrapolated to none. The denser mesh is 6×6×6 shifted, with r²SCAN's density held, so VASP warns of its stress and forces, which aren't used. The potential relaxed 33 placings of the pair, and r²SCAN 3 of those: the nearest few, and the potential's lowest. So a lower form, or a bound one further apart, can have been missed. Sites are compared without the correction for images, with a replaced atom going to the bulk. Alone, Ir was relaxed with spin. No lone moment over 0.15 μB lasted, and the pairs ran without spin. A run with spin began with a few cycles of PBEsol+U, which aren't meant to converge, so that its moments started full. No value has a U.", "definitions": "A binding energy is the total energy of the two lone guests' cells, less that of the pair's cell and the perfect one, so it's positive where they attract. It's corrected for each cell's elastic energy with its periodic images, by point dipoles in an anisotropic continuum, from r²SCAN's stresses and stiffness in all three methods. Each guest is on the site that r²SCAN found lowest for it alone, of those listed as tried, and may shift in a pair. Only the lowest place of each sort is given, and another, such as a second kind of void, can lie within 0.03 eV. The host lacks only the atoms that the guests replace. No further vacancy, antisite or third guest takes part, and nothing precipitates, though any of those may lie far lower. Spins are collinear, with no spin–orbit coupling. A relaxation volume is that by which the free crystal would swell, and a moment is that in the atom's own sphere. A guest's neighbours are the host's atoms up to 0.35 Å beyond its nearest. A lone guest's offset of under 0.1 Å from its site may only be left from a shaken start.", "lab_check": "Pairs of a substitutional and an interstitial guest missed our mark against measurements. For O with Ti, V and Ta in Nb, r²SCAN binds too weakly by 0.19, 0.14 and 0.24 eV (27, 25 and 80%), so its mean error is 37% of their mean binding, where the mark was 30%. The signs and the order are right. Those measurements (Lauf and Altstetter, Acta Metall. 27, 1979) rest on a model of trapping in alloys of a few per cent. No other host, and no interstitial but O, was checked.", "known_errors": "The cell's size is probably the largest error. Going from 108 to 256 atoms moved r²SCAN's binding energy of the closest pair by 0.004 eV (2%) for Al–Al in Cu and 0.005 (10%) for Cu–Cu in Al, but by 0.08 (48%) for Ti–O in Al, whose greatest fell by 0.06 (60%). So one of under about 0.1 eV may be the cell's, even where the methods agree. Relaxing at the coarser settings can leave 0.02 eV, which is 20% of a weak binding of 0.1 eV. In five cases, denser meshes moved r²SCAN's by up to 0.024 eV (at most 14% of a case's largest), and the other two methods', with the shared correction, by up to 0.04 (at most 42%). In two, a higher cutoff with harder datasets moved them by up to 0.008 eV (5%). Those tests moved a lone guest's relaxation volume by up to 1.3 Å³ (20%). A harder search with the same potential, from another seed, found no lower pair in 6 of 6 cases. All these tests were in Al or Cu, but for one of the self-consistent mesh in Mo. Halving the smearing moves a binding energy by 0.005 eV on average (5% of a weak one), and by up to 0.025. No second code has repeated these values.", "host's_volume_per_atom_Å³": {"r²SCAN": 11.39, "PBEsol": 11.31, "RPBE": 12.41}, "lone_guests_in_r²SCAN": {"Ir": {"site": "in place of Cu", "neighbours_Å": "12 Cu at 2.56", "off_its_site_Å": 0.0, "Bader_charge": -0.69, "moment_μB": 0.0, "relaxation_volume_Å³": 4.3, "principal_elastic_dipoles_eV": [4.3, 4.3, 4.3]}, "C": {"site": "between the sites", "other_sites_tried_eV_above_it": {"off-centre in a vacancy of Cu": 0.98}, "neighbours_Å": "6 Cu at 1.91", "Bader_charge": -0.93, "relaxation_volume_Å³": 9.6, "principal_elastic_dipoles_eV": [9.8, 9.8, 9.8]}}, "pairs": [{"distance_Å": 1.89, "binding_energy_eV": {"r²SCAN": 0.494, "PBEsol": 0.496, "RPBE": 0.562}, "of_which_the_corrections_eV": {"for_images": 0.022, "to_the_densest_mesh": -0.062}, "r²SCAN": {"shared_neighbours": 4, "host's_largest_move_Å": 0.16, "Ir": {"neighbours_Å": "4 Cu at 2.53, 4 Cu at 2.61, 4 Cu at 2.72", "off_its_site_Å": 0.1, "Bader_charge": -0.38}, "C": {"neighbours_Å": "1 Cu at 1.90, 4 Cu at 1.94", "Bader_charge": -0.84}}}, {"distance_Å": 3.16, "binding_energy_eV": {"r²SCAN": -0.101, "PBEsol": -0.099, "RPBE": -0.104}, "of_which_the_corrections_eV": {"for_images": 0.015, "to_the_densest_mesh": -0.044}, "r²SCAN": {"shared_neighbours": 3, "change_in_relaxation_volume_Å³": -0.4, "host's_largest_move_Å": 0.13, "Ir": {"neighbours_Å": "3 Cu at 2.53, 6 Cu at 2.58, 3 Cu at 2.61", "off_its_site_Å": 0.06, "Bader_charge": -0.66}, "C": {"neighbours_Å": "6 Cu at 1.91", "Bader_charge": -0.91}}}, {"distance_Å": 4.08, "binding_energy_eV": {"r²SCAN": 0.009, "PBEsol": 0.003, "RPBE": 0.016}, "of_which_the_corrections_eV": {"for_images": 0.015, "to_the_densest_mesh": -0.04}, "r²SCAN": {"shared_neighbours": 1, "change_in_relaxation_volume_Å³": -0.1, "host's_largest_move_Å": 0.15, "Ir": {"neighbours_Å": "1 Cu at 2.53, 1 Cu at 2.54, 2 Cu at 2.55, 3 Cu at 2.56, 1 Cu at 2.57, 4 Cu at 2.58", "off_its_site_Å": 0.04, "Bader_charge": -0.69}, "C": {"neighbours_Å": "1 Cu at 1.89, 1 Cu at 1.90, 4 Cu at 1.91", "Bader_charge": -0.93}}}], "greatest_binding_energy_of_these_eV": {"r²SCAN": 0.494, "PBEsol": 0.496, "RPBE": 0.562}, "the_methods'_agreement": {"the_closest_form": "attracts in r²SCAN, PBEsol and RPBE", "each_method's_lowest_form": "attracts in r²SCAN, PBEsol and RPBE", "methods_that_prefer_another_form_than_r²SCAN's_by_over_0.02_eV": "none"}, "pairing_constant": {"about": "The number of pairs over the product of the lone guests' numbers, all three counted per host atom, in a dilute solution at equilibrium. It's summed over the listed forms that bind, each by its number of orientations, and has no vibrational or magnetic entropy, so it's good only to an order of magnitude at best. It's less sure where a lone guest rattles on its site, as F does in Cu, whose 24 orientations could as well count as one. The guests may not move fast enough to reach it.", "log10_at_100_°C": {"r²SCAN": 7.5, "PBEsol": 7.5, "RPBE": 8.4}, "log10_at_400_°C": {"r²SCAN": 4.5, "PBEsol": 4.5, "RPBE": 5.0}}, "atoms_near_r²SCAN's_lowest_pair_Å": "Ir 0.00 0.00 0.00; C 0.00 0.00 1.89; Cu 0.00 0.00 3.79; Cu 1.94 0.00 1.91; Cu -1.94 0.00 1.91; Cu 0.00 1.94 1.91; Cu 0.00 -1.94 1.91; Cu 1.84 0.00 -1.73; Cu -1.84 0.00 -1.73; Cu 0.00 1.84 -1.73; Cu 0.00 -1.84 -1.73; Cu 1.84 1.84 0.06; Cu -1.84 1.84 0.06; Cu 1.84 -1.84 0.06; Cu -1.84 -1.84 0.06; Cu 1.81 1.81 3.70; Cu -1.81 1.81 3.70; Cu 1.81 -1.81 3.70; Cu -1.81 -1.81 3.70", "doubts": ["Some of these results are doubtful; see the notes after them."], "notes_on_the_results": {"doubts": ["At 4.08 Å, the correction to the densest mesh is over half the size of r²SCAN's binding energy, and a denser one could change it again. The methods share that correction, so their agreement doesn't test it."]}, "run_times": ["a reference's energy against its size, by r²SCAN in VASP (1 atoms): 138 s on 32 vCPUs (AMD EPYC).", "a reference's energy against its size, by PBEsol in VASP (1 atoms): 50 s on 32 vCPUs (AMD EPYC).", "a reference's energy against its size, by RPBE in VASP (1 atoms): 55 s on 32 vCPUs (AMD EPYC).", "a relaxation by r²SCAN at the quick settings, in VASP, 9 runs (108 to 109 atoms): 539 to 5,776 s each on 32 vCPUs (AMD EPYC, Intel Xeon).", "the strained host, for its stiffness, by r²SCAN in VASP, 6 runs (1 atoms): 391 to 592 s each on 32 vCPUs (AMD EPYC).", "tests of the perfect cell for a distortion and a moment, by r²SCAN in VASP (108 atoms): 4,659 s on 32 vCPUs (AMD EPYC).", "a single point by r²SCAN at the final settings, and on a denser mesh with its density held, in VASP, 7 runs (108 to 109 atoms): 1,331 to 7,519 s each on 32 vCPUs (AMD EPYC, Intel Xeon).", "a search with the learned potential PET-MAD, 6 runs: 56 to 166 s each on 8 vCPUs (AMD EPYC, Intel Xeon).", "a single point by PBEsol at the final settings, in VASP, 6 runs (108 to 109 atoms): 366 to 2,538 s each on 32 vCPUs (AMD EPYC, Intel Xeon).", "a single point by RPBE at the final settings, in VASP, 6 runs (108 to 109 atoms): 449 to 1,785 s each on 32 vCPUs (AMD EPYC, Intel Xeon)."]}